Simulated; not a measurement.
{"formula": "CaB2O4", "space_group": "Pbcn", "property": "Bader charges", "method": {"name": "r²SCAN, with Bader's analysis of the density", "program": "our DFT code", "known_error": "In our tests on over 100 crystals, our DFT code's and VASP's mean charges of an element differed by 0.01 e in the median, and by about 0.3 e at most, in perchlorates, where our DFT code's match a calculation with all the electrons."}, "notes": ["Sites are numbered by element in the order of the structure's list, and are given only where an element's atoms differ by 0.05 e or more.", "A Bader charge is not an oxidation state: in a salt it's usually smaller, and in an alloy it also counts how the atoms share the space.", "Our own script averages the atoms' charges, and gives any maximum of the density on a bond between two like atoms of a non-metal or metalloid to those atoms.", "The remaining notes are on the crystal's structure and ground state.", "A real form can lie above another if it is made at high pressure or temperature. DFT can also misrank two forms, as r²SCAN puts rutile above anatase, and hcp Co above bcc.", "The gap in r²SCAN is typically 20 to 30% too narrow, by our tests."], "caution": "The crystal's structure or ground state is in some doubt; see the notes after the results.", "values": {"mean_charges_e": {"Ca": 1.66, "B": 2.42, "O": -1.63}, "charges_of_unlike_sites_e": {"O1": -1.6, "O2": -1.65}, "mean_basin_volumes_Å3": {"Ca": 11.9, "B": 1.5, "O": 15.5}}, "structure": {"cell": {"a": 11.601, "b": 4.284, "c": 6.19}, "sites": [["Ca", "4c", 0, 0.2258, 0.25], ["B", "8d", 0.1924, 0.3287, 0.6263], ["O", "8d", 0.0864, 0.2278, 0.5906], ["O", "8d", 0.2079, 0.3482, 0.1493]], "relaxed_in": "r²SCAN", "starting_structure": "a measured one from the Crystallography Open Database"}, "ground_state": {"method": "r²SCAN", "program": "our DFT code", "energy_above_hull_meV_per_atom": 22, "magnetic_order": "none"}, "notes_on_the_results": {"notes": ["The remaining notes are on the crystal's structure and ground state.", "The crystal lies 22 meV per atom above another structure of this formula, a measured one (COD 9009534) in space group Pccn."]}, "run_times": {"this_property": ["Our DFT code, r²SCAN single point with Bader charges (28 atoms, 120 k-points): 18 s on 16 vCPUs (AMD EPYC)."]}}